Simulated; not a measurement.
{"material": "amorphous SiO₂/largely crystalline HfO₂ with an oxide layer of 50% Dy and 50% Sn", "family": "dipole layers between amorphous silica and largely crystalline hafnia", "design": {"dopant": "Sn", "codopant": "Dy", "share": 50}, "added_cations_1e14_per_cm2": {"Dy": 3.63, "Sn": 3.63}, "method": "Learned potentials made this structure. NEP89 quenched the two films, and PET-MAD relaxed them, and then, with every mass set to 25 u, melted the middle of the stack at 5000 K, held it at 3200 K for 4.5 ps, cooled it to 1400 K in 9 ps and then to 100 K, and relaxed it. r²SCAN in our DFT code at 500 eV (PAW, Γ point, dipole correction) then relaxed it for up to 12 steps, towards 0.12 eV/Å. Atoms tagged 0 stayed where the potentials put them, and those tagged 2 moved as one body. The undoped stacks' and crystalline oxides' values were calculated beforehand in our DFT code, with the same PAW files. A threshold shift is the vacuum step of a blank, which is the same stack with a layer of HfO₂, less this stack's. The learned potential is poor for open 4f shells, so it melted Y in place of Dy, and only the DFT relaxation tells the two apart. There Dy is trivalent, with its 4f electrons held in the core, so their levels are left out of the gap.", "check_against_measurements": "This method missed its check: for six elements, differences between mean shifts were 0.32 V off, where 0.25 was allowed and predicting no change gives 0.44. That supports a large change's direction, and not its size. The other quantities are unchecked. Measured with Dy alone, in other stacks: about −0.25 V from a 1 nm cap, of which an unknown share reached the interface (Van Elshocht et al., Journal of Vacuum Science and Technology B 27, 209, 2009). No measured shift was compared for Sn.", "limits": "There is no silicon channel, gate metal or fixed charge, and the layer was put at the interface by hand. The potentials have no explicit long-range electrostatics. PET-MAD's energies favour large dipoles more than r²SCAN's do, so it probably exaggerates differences between layers. The slab's free faces can set its gap. The melt's height is fixed by an assumed volume for each oxide, which the added thickness mostly repeats.", "note": "This is one small glass. Its step scatters from glass to glass by 0.6 to 1.2 V, depending on the layer, so only the mean of many is a prediction. A state's shares are as our DFT code divides it among the atoms, and another division would give other shares.", "caution": "Some of these results are doubtful; see the notes after them.", "zero_of_the_shifts": "The blank only adds HfO₂ to HfO₂, which should shift nothing, yet its vacuum step lies 0.26 ± 0.05 V from that of the stack with no layer, for an unknown cause. So the zero of these shifts is unsure by about that much, and those from the blank were mostly more negative than the measured ones. This layer's mean shift is negative from the blank and positive from the stack with no layer, so the calculation doesn't show which way it moves a threshold.", "threshold_shift_of_all_cells_V": {"mean": -0.231, "standard_error": 0.069, "cells": 121, "mean_from_the_stack_with_no_layer": 0.03}, "r2SCAN": {"vacuum_step_hafnia_less_silica_eV": -1.785, "slab_gap_eV": 3.261, "highest_filled_state_shares": {"O": 0.95, "Si": 0.01, "Hf": 0.02, "Dy": 0.01, "Sn": 0.0}, "lowest_empty_state_shares": {"O": 0.57, "Si": 0.01, "Hf": 0.05, "Dy": 0.03, "Sn": 0.33}, "threshold_shift_V": -0.056, "largest_force_left_eV_per_angstrom": 0.216, "dopants": {"Dy": {"effective_coordination_number": 5.04, "oxygen_bond_angstrom": 2.248, "share_of_its_oxygens_on_Si": 0.4, "share_of_its_oxygens_on_Hf": 0.55}, "Sn": {"effective_coordination_number": 4.87, "oxygen_bond_angstrom": 2.031, "share_of_its_oxygens_on_Si": 0.29, "share_of_its_oxygens_on_Hf": 0.59}}, "Si_O_Si_bridges": 43, "oxygens_on_one_Si": 10, "O_O_bonds": 0}, "structure_from_the_learned_potentials": {"cell_angstrom": [10.5, 10.5, 30.0], "elements": "O Si O Si O O Si Si O Si O Si O O O O Si O O O O Si Si O O O Si O O O O O Si O O O O Si O O O O Si O O Si Si Si O O O Si O O Si O O O O O O Si Si O O O O O Si Si Si Si O Hf O O Hf O O O Hf Hf O O O Hf O Hf O Hf O O Hf O O O O Hf O O O O O Hf Hf O O Hf Hf O O Hf Hf O Hf O O Hf O O O O O O O O Hf O Hf O Hf O O O O O O Hf O O O Hf Hf Hf Dy Sn O O Sn O Dy O O O O O Sn O O Sn Dy Dy O O O O", "tags": "0011100001111100010101111001100101010111011010111111001101100000000000111122222221121211112122221211111121212222222221211112222111221212111121111111111111111111111111", "positions_angstrom": [[10.264, 2.8, 5.758], [2.263, 7.018, 7.302], [5.287, 5.377, 12.502], [7.8, 2.306, 11.098], [4.208, 7.478, 10.945], [3.798, 2.827, 8.547], [10.419, 5.594, 7.798], [8.931, 3.667, 6.267], [3.517, 6.931, 6.299], [5.476, 6.67, 11.558], [4.33, 9.725, 13.402], [3.675, 2.448, 10.099], [9.439, 0.089, 15.384], [6.794, 1.567, 10.058], [2.628, 7.058, 8.883], [5.298, 7.05, 8.123], [6.586, 6.3, 8.715], [5.697, 2.237, 17.483], [7.691, 7.498, 8.78], [8.946, 6.704, 11.035], [1.378, 5.684, 7.119], [3.416, 0.385, 14.127], [5.839, 9.341, 12.863], [9.187, 2.499, 10.259], [0.733, 0.334, 11.442], [4.754, 1.205, 6.606], [3.985, 2.627, 6.943], [7.1, 3.712, 11.46], [0.452, 2.382, 12.935], [5.816, 10.239, 8.576], [1.142, 0.468, 6.388], [2.073, 10.253, 14.77], [9.658, 3.0, 8.828], [2.878, 1.364, 12.918], [2.437, 2.69, 6.394], [5.491, 2.927, 13.396], [10.167, 6.987, 8.574], [2.072, 6.094, 13.011], [4.516, 3.492, 10.948], [8.137, 1.45, 12.388], [7.506, 3.908, 5.48], [1.767, 8.548, 10.871], [5.726, 0.371, 10.078], [3.308, 9.922, 7.698], [9.578, 4.752, 12.902], [5.055, 7.336, 6.536], [0.68, 9.586, 10.298], [9.081, 7.552, 9.673], [6.254, 6.027, 10.273], [4.207, 0.928, 10.279], [9.652, 9.02, 10.207], [5.606, 3.832, 12.102], [1.452, 8.335, 6.794], [1.031, 9.946, 8.795], [2.689, 7.265, 10.472], [2.129, 2.466, 10.668], [5.306, 8.948, 6.312], [2.135, 6.028, 11.374], [3.233, 6.774, 13.836], [5.923, 6.235, 5.67], [10.247, 4.506, 8.98], [1.723, 9.815, 7.373], [6.281, 4.722, 6.242], [6.855, 5.044, 7.731], [4.933, 3.802, 6.314], [8.547, 2.899, 7.65], [9.44, 5.187, 6.577], [0.447, 2.175, 8.243], [0.943, 2.064, 6.673], [4.836, 10.209, 7.271], [1.627, 1.674, 11.965], [0.226, 3.91, 13.634], [7.443, 4.238, 16.555], [2.308, 8.101, 20.783], [0.536, 6.241, 24.456], [0.531, 8.682, 24.518], [9.285, 2.295, 24.095], [2.282, 6.29, 22.497], [4.031, 6.24, 24.454], [2.283, 1.042, 22.513], [2.282, 7.536, 24.086], [6.016, 6.431, 20.295], [3.981, 2.06, 20.23], [9.282, 9.015, 22.704], [1.664, 5.252, 18.512], [5.785, 2.294, 24.095], [3.837, 10.016, 20.916], [4.336, 0.52, 17.34], [0.799, 7.055, 13.448], [9.222, 6.406, 20.358], [5.779, 6.294, 22.497], [7.51, 8.962, 16.921], [0.535, 4.877, 22.979], [2.283, 3.76, 22.698], [7.534, 8.683, 24.52], [0.533, 3.439, 24.514], [7.526, 10.351, 20.792], [9.282, 7.538, 24.088], [7.612, 5.132, 20.841], [0.647, 7.215, 20.321], [6.993, 2.267, 20.152], [2.965, 6.602, 16.805], [4.064, 9.122, 16.739], [6.918, 3.504, 18.496], [4.033, 10.129, 22.996], [1.035, 9.927, 20.87], [9.286, 6.29, 22.501], [5.55, 0.9, 20.423], [7.534, 10.13, 22.998], [5.784, 3.765, 22.7], [7.534, 0.997, 24.472], [2.283, 2.292, 24.096], [0.533, 10.129, 22.996], [9.287, 3.76, 22.696], [7.536, 4.877, 22.977], [0.536, 0.995, 24.472], [4.031, 8.681, 24.516], [7.649, 9.032, 18.903], [4.034, 0.995, 24.471], [0.524, 2.029, 20.171], [4.019, 7.049, 20.268], [9.506, 5.431, 18.352], [0.084, 4.806, 20.852], [5.784, 9.019, 22.708], [7.536, 3.44, 24.51], [5.784, 1.046, 22.513], [5.782, 7.537, 24.086], [0.702, 8.808, 16.824], [8.933, 1.382, 20.235], [2.543, 0.662, 18.226], [4.033, 4.876, 22.979], [2.282, 9.015, 22.705], [0.439, 6.193, 16.273], [9.284, 1.041, 22.515], [8.493, 6.733, 14.895], [7.531, 6.242, 24.45], [9.16, 0.159, 18.703], [2.276, 0.962, 20.272], [7.606, 7.688, 20.563], [3.555, 3.943, 16.02], [4.032, 3.438, 24.512], [0.67, 7.26, 18.119], [4.065, 7.632, 18.065], [1.879, 4.608, 16.599], [9.622, 0.362, 13.239], [8.237, 8.898, 15.166], [0.956, 2.94, 17.435], [1.716, 4.565, 13.518], [9.39, 6.751, 12.956], [5.704, 4.926, 19.022], [0.299, 0.408, 17.121], [8.928, 2.948, 18.888], [6.027, 7.612, 18.619], [10.365, 3.866, 15.227], [4.261, 1.135, 15.334], [6.167, 7.756, 12.557], [9.117, 5.27, 16.244], [9.325, 7.876, 18.749], [2.35, 8.38, 18.814], [0.28, 3.83, 19.13], [5.389, 3.212, 15.464], [2.214, 8.102, 15.254], [9.17, 8.714, 13.326], [6.833, 9.8, 14.047], [6.053, 9.963, 11.368], [5.672, 10.333, 18.728]]}, "structure_after_r2SCAN": {"cell_angstrom": [10.5, 10.5, 30.0], "elements": "O Si O Si O O Si Si O Si O Si O O O O Si O O O O Si Si O O O Si O O O O O Si O O O O Si O O O O Si O O Si Si Si O O O Si O O Si O O O O O O Si Si O O O O O Si Si Si Si O Hf O O Hf O O O Hf Hf O O O Hf O Hf O Hf O O Hf O O O O Hf O O O O O Hf Hf O O Hf Hf O O Hf Hf O Hf O O Hf O O O O O O O O Hf O Hf O Hf O O O O O O Hf O O O Hf Hf Hf Dy Sn O O Sn O Dy O O O O O Sn O O Sn Dy Dy O O O O", "tags": "0011100001111100010101111001100101010111011010111111001101100000000000111122222221121211112122221211111121212222222221211112222111221212111121111111111111111111111111", "positions_angstrom": [[10.264, 2.8, 5.758], [2.263, 7.018, 7.302], [5.38, 5.174, 12.551], [7.887, 2.122, 11.159], [4.101, 7.172, 11.008], [3.798, 2.827, 8.547], [10.419, 5.594, 7.798], [8.931, 3.667, 6.267], [3.517, 6.931, 6.299], [5.434, 6.44, 11.562], [4.073, 9.384, 13.151], [3.677, 2.413, 10.081], [9.162, -0.292, 15.31], [6.841, 1.42, 10.14], [2.628, 7.058, 8.883], [5.298, 7.05, 8.123], [6.586, 6.3, 8.715], [5.573, 1.371, 17.298], [7.691, 7.498, 8.78], [8.892, 6.567, 10.952], [1.378, 5.684, 7.119], [3.134, 0.036, 13.834], [5.652, 9.131, 12.753], [9.202, 2.45, 10.246], [0.761, 0.177, 11.329], [4.754, 1.205, 6.606], [3.985, 2.627, 6.943], [7.138, 3.487, 11.592], [0.4, 2.141, 12.753], [5.816, 10.239, 8.576], [1.142, 0.468, 6.388], [1.681, 9.911, 14.237], [9.658, 3.0, 8.828], [2.829, 1.201, 12.748], [2.437, 2.69, 6.394], [5.379, 2.617, 13.344], [10.167, 6.987, 8.574], [1.883, 5.773, 12.908], [4.532, 3.435, 10.94], [8.313, 1.178, 12.366], [7.506, 3.908, 5.48], [1.679, 8.341, 10.874], [5.707, 0.301, 10.086], [3.308, 9.922, 7.698], [9.498, 4.489, 12.615], [5.055, 7.336, 6.536], [0.674, 9.435, 10.248], [9.064, 7.497, 9.668], [6.242, 5.915, 10.246], [4.202, 0.895, 10.259], [9.626, 8.946, 10.214], [5.616, 3.62, 12.146], [1.452, 8.335, 6.794], [1.031, 9.946, 8.795], [2.595, 7.049, 10.483], [2.111, 2.423, 10.582], [5.306, 8.948, 6.312], [1.967, 5.752, 11.268], [3.085, 6.426, 13.681], [5.923, 6.235, 5.67], [10.247, 4.506, 8.98], [1.723, 9.815, 7.373], [6.281, 4.722, 6.242], [6.855, 5.044, 7.731], [4.933, 3.802, 6.314], [8.547, 2.899, 7.65], [9.44, 5.187, 6.577], [0.447, 2.175, 8.243], [0.943, 2.064, 6.673], [4.836, 10.209, 7.271], [1.585, 1.531, 11.794], [-0.002, 3.584, 13.436], [7.082, 3.523, 16.225], [2.011, 7.04, 20.387], [0.232, 5.09, 24.036], [0.227, 7.532, 24.098], [8.981, 1.144, 23.675], [1.978, 5.139, 22.078], [3.727, 5.089, 24.035], [1.979, -0.108, 22.094], [1.978, 6.385, 23.667], [5.671, 5.382, 19.841], [3.724, 1.024, 19.96], [8.978, 7.864, 22.284], [1.124, 4.448, 18.092], [5.481, 1.144, 23.675], [3.544, 8.925, 20.536], [4.135, -0.156, 17.035], [0.627, 6.762, 13.333], [8.942, 5.295, 19.879], [5.475, 5.143, 22.077], [7.073, 8.282, 16.611], [0.231, 3.727, 22.559], [1.979, 2.61, 22.278], [7.23, 7.532, 24.1], [0.229, 2.289, 24.094], [7.206, 9.244, 20.392], [8.978, 6.388, 23.668], [7.316, 3.972, 20.371], [0.281, 6.307, 19.838], [6.895, 1.235, 19.806], [2.431, 6.092, 16.577], [3.779, 8.477, 16.286], [6.956, 2.694, 18.279], [3.729, 8.978, 22.576], [0.686, 8.897, 20.515], [8.982, 5.14, 22.081], [5.356, -0.043, 20.027], [7.23, 8.98, 22.578], [5.48, 2.614, 22.28], [7.23, -0.153, 24.052], [1.979, 1.142, 23.676], [0.229, 8.979, 22.576], [8.983, 2.61, 22.276], [7.232, 3.726, 22.557], [0.232, -0.155, 24.052], [3.727, 7.53, 24.096], [7.386, 7.965, 18.546], [3.73, -0.156, 24.051], [0.33, 0.956, 19.696], [3.712, 6.069, 19.801], [8.764, 4.082, 18.093], [-0.186, 3.729, 20.432], [5.48, 7.868, 22.288], [7.232, 2.289, 24.09], [5.48, -0.104, 22.094], [5.478, 6.386, 23.667], [0.433, 8.264, 16.518], [8.733, 0.23, 19.896], [2.324, -0.109, 17.85], [3.729, 3.726, 22.559], [1.978, 7.865, 22.285], [-0.032, 5.533, 16.026], [8.98, -0.109, 22.095], [8.176, 6.244, 14.656], [7.227, 5.092, 24.03], [8.95, -1.078, 18.47], [2.064, -0.143, 19.891], [7.34, 6.557, 20.144], [3.302, 3.502, 15.87], [3.728, 2.287, 24.092], [0.463, 6.648, 17.681], [3.806, 7.032, 17.678], [1.493, 3.944, 16.174], [9.774, 0.012, 13.249], [7.939, 8.6, 14.967], [0.785, 2.119, 16.951], [1.484, 4.299, 13.579], [9.199, 6.447, 12.878], [5.427, 3.876, 18.636], [-0.044, -0.1, 17.036], [8.866, 1.571, 18.314], [5.732, 6.584, 18.173], [9.977, 3.31, 14.947], [3.908, 0.634, 15.144], [6.106, 7.577, 12.506], [8.661, 4.691, 15.976], [8.913, 6.633, 18.112], [2.118, 7.725, 18.542], [0.019, 2.806, 18.685], [5.134, 2.647, 15.417], [2.017, 7.805, 14.976], [8.973, 8.418, 13.255], [6.526, 9.628, 14.007], [5.936, 9.769, 11.292], [5.246, 9.28, 18.407]]}, "notes_on_the_results": {"known_limit": "Where our DFT code holds a lanthanide's 4f shell in the core, it uses pslibrary's PAW files with an added f projector. That projector was set by agreement with VASP, so a repeat in VASP isn't wholly independent. "}, "run_times": ["melt and quench of 2 cells with the learned potential PET-MAD, 64 runs (166 atoms): 2,540 to 7,335 s each on 4 vCPUs (AMD EPYC, Intel Xeon).", "r²SCAN relaxation in our DFT code, 127 runs (166 atoms): 110 to 2,167 s each on 16 vCPUs (AMD EPYC, Intel Xeon).", "HSE06 single point in our DFT code, 3 runs (166 atoms): 571 to 743 s each on 16 vCPUs (AMD EPYC)."]}